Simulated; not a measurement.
{"formula": "C4H12B10O4", "space_group": "P-1", "property": "electric field gradients and quadrupole couplings", "method": {"name": "r²SCAN+rVV10", "program": "dft", "known_error": "In our tests on 74 crystals, 83 quadrupole couplings of various elements lay typically 10% from the measured ones, and within 25% four times in five, though small ones can be far off."}, "notes": ["The gradients are for atoms at rest. Vzz is the tensor's principal value of largest size. A coupling is the size of eQVzz/h, for the isotope's tabulated quadrupole moment Q (Stone, IAEA, INDC(NDS)-0833, 2021). A site's number counts its element's sites in the structure's order.", "Our tests had no ²H. Where water or a CH₃, NH₃ or NH₄ group turns, a measured coupling is an average, and can be far smaller.", "The remaining notes are on the crystal's structure and ground state.", "In a crystal of molecules, the gap in r²SCAN+rVV10 was typically 35 to 45% narrower than by G₀W₀ in our tests."], "structure": {"cell": {"a": 6.504, "b": 6.977, "c": 7.07, "alpha": 78, "beta": 74.83, "gamma": 63.1}, "sites": [["C", "2i", 0.1644, 0.3447, 0.345], ["C", "2i", 0.32, 0.1881, 0.1937], ["H", "2i", 0.0158, 0.3509, 0.9074], ["H", "2i", 0.1031, 0.0501, 0.592], ["H", "2i", 0.1962, 0.6756, 0.7004], ["H", "2i", 0.3883, 0.5769, 0.2548], ["H", "2i", 0.3959, 0.8977, 0.9949], ["H", "2i", 0.4638, 0.2065, 0.5622], ["B", "2i", 0.0196, 0.4021, 0.7368], ["B", "2i", 0.0513, 0.2373, 0.5637], ["B", "2i", 0.1279, 0.5983, 0.6111], ["B", "2i", 0.2259, 0.5547, 0.361], ["B", "2i", 0.2704, 0.3319, 0.5462], ["O", "2i", 0.2602, 0.0576, 0.1598], ["O", "2i", 0.4862, 0.7923, 0.8916]], "relaxed_in": "r²SCAN+rVV10", "starting_structure": "a measured one from the Crystallography Open Database"}, "values": {"sites": {"C1": {"Vzz_1e21_V_per_m2": -0.27, "asymmetry": 0.53}, "C2": {"Vzz_1e21_V_per_m2": 3.5, "asymmetry": 0.58}, "H1": {"Vzz_1e21_V_per_m2": 2.04, "asymmetry": 0.03, "isotope": "2H", "quadrupole_coupling_size_MHz": 0.141, "highest_NQR_line_MHz": 0.107}, "H2": {"Vzz_1e21_V_per_m2": 2.06, "asymmetry": 0.03, "isotope": "2H", "quadrupole_coupling_size_MHz": 0.142, "highest_NQR_line_MHz": 0.108}, "H3": {"Vzz_1e21_V_per_m2": 2.04, "asymmetry": 0.02, "isotope": "2H", "quadrupole_coupling_size_MHz": 0.141, "highest_NQR_line_MHz": 0.107}, "H4": {"Vzz_1e21_V_per_m2": 2.08, "asymmetry": 0.02, "isotope": "2H", "quadrupole_coupling_size_MHz": 0.144, "highest_NQR_line_MHz": 0.108}, "H5": {"Vzz_1e21_V_per_m2": 2.29, "asymmetry": 0.15, "isotope": "2H", "quadrupole_coupling_size_MHz": 0.158, "highest_NQR_line_MHz": 0.124}, "H6": {"Vzz_1e21_V_per_m2": 2.04, "asymmetry": 0.03, "isotope": "2H", "quadrupole_coupling_size_MHz": 0.141, "highest_NQR_line_MHz": 0.107}, "B1": {"Vzz_1e21_V_per_m2": -1.62, "asymmetry": 0.55, "Vzz_axis": "towards a neighbouring H", "isotope": "11B", "quadrupole_coupling_size_MHz": 1.59, "highest_NQR_line_MHz": 0.835}, "B2": {"Vzz_1e21_V_per_m2": -1.72, "asymmetry": 0.47, "Vzz_axis": "towards a neighbouring H", "isotope": "11B", "quadrupole_coupling_size_MHz": 1.69, "highest_NQR_line_MHz": 0.875}, "B3": {"Vzz_1e21_V_per_m2": -1.69, "asymmetry": 0.47, "Vzz_axis": "towards a neighbouring H", "isotope": "11B", "quadrupole_coupling_size_MHz": 1.66, "highest_NQR_line_MHz": 0.859}, "B4": {"Vzz_1e21_V_per_m2": -1.7, "asymmetry": 0.48, "Vzz_axis": "towards a neighbouring H", "isotope": "11B", "quadrupole_coupling_size_MHz": 1.67, "highest_NQR_line_MHz": 0.863}, "B5": {"Vzz_1e21_V_per_m2": -1.59, "asymmetry": 0.55, "Vzz_axis": "towards a neighbouring H", "isotope": "11B", "quadrupole_coupling_size_MHz": 1.56, "highest_NQR_line_MHz": 0.817}, "O1": {"Vzz_1e21_V_per_m2": -13.5, "asymmetry": 0.3, "isotope": "17O", "quadrupole_coupling_size_MHz": 8.37, "highest_NQR_line_MHz": 2.47}, "O2": {"Vzz_1e21_V_per_m2": 12.3, "asymmetry": 0.09, "isotope": "17O", "quadrupole_coupling_size_MHz": 7.62, "highest_NQR_line_MHz": 2.28}}}, "ground_state": {"method": "r²SCAN+rVV10", "program": "dft", "energy_above_hull_meV_per_atom": 363, "magnetic_order": "none"}, "notes_on_the_results": {"notes": ["By Löwdin's projections, B2's p orbital along the axis of Vzz holds 0.99 electrons, and the two across it 0.66 each on average; B3's p orbital along the axis of Vzz holds 0.99 electrons, and the two across it 0.67 each on average; B4's p orbital along the axis of Vzz holds 0.99 electrons, and the two across it 0.67 each on average. These counts move charge from anions to cations, so they compare only between sites with like neighbours, and to about 0.03 electron. In our tests such counts followed large changes of a gradient, but not always those of about 10%.", "The remaining notes are on the crystal's structure and ground state.", "Its volume ends 5% smaller than in the measured structure from which it began. The calculation leaves out thermal and zero-point expansion."]}, "run_times": {"this_property": ["r²SCAN+rVV10 single point with electric field gradients (30 atoms, 180 k-points): 12 s on 16 vCPUs (AMD EPYC).", "r²SCAN+rVV10 single point (30 atoms, 180 k-points): 20 s on 16 vCPUs (AMD EPYC).", "Together these used 8.5 vCPU-minutes."]}}